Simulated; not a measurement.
{"what": "The least recoil energy that knocks HfCl off a surface, as in sputtering and in the ion step of plasma atomic layer etching", "surface": "amorphous HfO₂ with 6.7 OH per nm², then modified (OH replaced by Cl: 2 in the cell, or 1.7 per nm²)", "kick": "It's given to the group HfCl, led by its Hf, with ligands that it shared with its neighbours, along the outward normal. All its atoms get the same velocity, whereas a real collision usually hits one. Of a recoil of the Hf alone, only 83% would be the motion of the group as a whole, so its threshold could be quite different.", "series": "Other records change the material, its ending, the modifier, its coverage, the kicked atoms or the angle.", "method": "Born–Oppenheimer molecular dynamics in plane-wave PAW DFT, with r²SCAN in VASP, a cutoff of 400 eV and no dipole correction. It has Γ alone, Gaussian smearing of 0.08 eV, whose free energy it follows, and the PAW files Cl, H, Hf_pv and O.", "search": "The kicked atoms are given one common velocity, and the rest start still, at 0 K. Velocity Verlet moves them on VASP's forces, with no thermostat and a time step that keeps each move under about 0.1 Å. As bonds stretch, the electrons are solved again from spin-polarised starts, and a lower state is taken. A trial near the threshold then goes back to about where that state became the lower. The energy that it still gains is added to the outward motion of the kicked atoms and their ligands. A trial ends once the leading atom has turned back, or has come clear, with whatever it carries, by 2.5 Å more than the covalent radii's sum and at least 4 Å, or by 0.8 Å less once it's over the whole slab and pulled by under 0.2 eV/Å. One that does neither in 1.6 ps or 700 steps, or that nears the slab's next image, counts as not leaving. One that is clear counts as leaving if it has energy to spare. That is its kinetic energy along the normal, less the binding that remains and the numerical drift of the total energy, of which a hot molecule, or one with atoms that weren't kicked, is charged only its rise's share. The binding comes from the slab and the fragment calculated apart, each neutral and as it stands. Kicks are tried until one that takes it off and one that doesn't lie within 6%. That assumes that a stronger kick never does less, which can fail where the atom runs into others or can take them with it. Where that seemed likely, a weaker kick was tried too.", "limits": "This is one site and one direction, and counts only the first flight. What leaves is taken to be neutral, and the electrons stay in their lowest state that was found. Their total spin is free to change, which a real flight may be too quick for, and would then cost more. There are no vibrations, which would spread the threshold, and no spin–orbit coupling, which would lower it for a heavy open-shell atom. It isn't the ion energy at which sputtering begins, since an ion passes on only part of its energy, and that has to be turned outwards.", "check_against_measurements": "Three thresholds in r²SCAN were checked against electron-beam damage. A threshold's largest part is the energy to free an atom, which was checked by 24 elements' cohesive energies, without zero-point or spin–orbit terms. In r²SCAN those are a mean of 0.36 eV (6%) off, and the differences between elements 0.51 eV (25%), of which 94% have the right sign. The three thresholds meet the marks that were set beforehand, and those differences miss theirs, of 20%. Neither check has a surface of this sort, so it's unchecked.", "slab": "Hf₂₈Cl₂H₁₂O₆₁, over 119 Å². The slab was cut from a glass that the learned potential PET-MAD-S 1.6 quenched from the melt, and that r²SCAN+rVV10 relaxed to zero stress. Its lower part is held, and carries three split water molecules. That potential placed the water, and annealed the slab, and r²SCAN+rVV10 then chose among several forms. Of the surface before its modification: This is one patch of 1.2 nm² of one glass, whose sites differ from each other and from other patches'. The modified layer is the lowest, in r²SCAN+rVV10 in our DFT code, of those that learned potentials proposed after 5,017 trial structures. A plasma leaves a layer that is less ordered, and often thicker. Its lattice is r²SCAN+rVV10's, from our DFT code. Its free atoms were relaxed in r²SCAN in VASP, to a largest force of 0.03 eV/Å.", "threshold_in_r²SCAN": {"eV": 13.1, "between_eV": [13.0, 13.71], "found": "where the spare energy vanishes, by interpolation", "the_Hf_leaves_just_above_it_as": "HfCl(OH)₃"}, "the_kicked_atoms": {"about": "In r²SCAN, before the kick. Bonds are judged by distance, up to 1.25 times the covalent radii's sum, but none is counted between a compound's cations, and only one for an H on a non-metal. Bader's charges scatter by about 0.1 e between like atoms.", "kicked_mass_Da": 213.9, "depth_of_the_Hf_under_the_highest_atom_Å": 3.57, "bonds_to_the_rest_Å": {"Hf–O": [1.99, 2.0, 2.07, 2.15, 2.2, 2.41], "Cl–Hf": [2.73]}, "bonds_within_the_group_Å": {"Hf–Cl": [2.69]}, "in_the_way": "Going straight, a kicked Hf would pass 1.83 Å from O 80. They're 2.15 Å apart at rest, and their covalent radii sum to 2.41. That atom is carried off too.", "Bader_charges_e": {"the_kicked_Hf": 2.62, "the_whole_group": 1.89, "mean_of_the_atoms_that_hold_it": {"Hf": 2.61, "O": -1.31}}, "the_slab's_gap_on_these_k_points_eV": 4.38}, "frozen_removal_energy": {"about": "The energy to take the kicked atoms far away with every atom frozen, theirs and the slab's, as single points on the r²SCAN structure. The slab and the free atoms are each neutral, and each the lowest that a few starting spins led to. The other methods start from r²SCAN's electronic states, and only rVV10 has long-range dispersion. Nothing relaxes, so it's more than a desorption energy.", "eV": {"r²SCAN": 22.0, "r²SCAN+rVV10": 22.45, "PBEsol": 21.75, "RPBE": 19.16, "HSE06": 22.05}, "the_methods": "agree that it costs energy", "spread_eV": 3.29, "spread_%_of_r²SCAN's": 14.9, "moments_in_r²SCAN_μB": {"free HfCl": 1, "the slab that is left": 3.0}}, "trials_in_r²SCAN": [{"kick_eV": 13.0, "outcome": "HfCl(OH)₃ comes clear, but would fall back", "after_fs": 768, "steps_calculated": 524, "highest_rise_of_the_group's_centre_Å": 5.83, "binding_that_remains_eV": 0.07, "spare_eV": -0.08, "drift_of_the_total_energy_%_of_the_kick": 7.9}, {"kick_eV": 13.71, "outcome": "HfCl(OH)₃ leaves", "after_fs": 437, "steps_calculated": 303, "highest_rise_of_the_group's_centre_Å": 5.73, "binding_that_remains_eV": 0.2, "spare_eV": 0.77, "drift_of_the_total_energy_%_of_the_kick": 4.7}, {"kick_eV": 14.32, "outcome": "HfCl(OH)₃ leaves", "after_fs": 385, "steps_calculated": 265, "highest_rise_of_the_group's_centre_Å": 5.86, "kinetic_energy_along_the_normal_eV": 1.79, "binding_that_remains_eV": 0.16, "spare_eV": 1.49, "drift_of_the_total_energy_%_of_the_kick": 3.9}, {"kick_eV": 18.65, "outcome": "HfCl(OH)₃ leaves", "after_fs": 288, "steps_calculated": 221, "highest_rise_of_the_group's_centre_Å": 6.62, "kinetic_energy_along_the_normal_eV": 5.23, "binding_that_remains_eV": 0.05, "spare_eV": 5.02, "drift_of_the_total_energy_%_of_the_kick": 2.6}, {"kick_eV": 31.09, "outcome": "HfCl(OH)₃ leaves", "after_fs": 168, "steps_calculated": 149, "highest_rise_of_the_group's_centre_Å": 6.22, "kinetic_energy_along_the_normal_eV": 14.99, "binding_that_remains_eV": 0.06, "spare_eV": 14.73, "drift_of_the_total_energy_%_of_the_kick": 1.4}], "the_slowest_flight_that_left": {"about": "In r²SCAN, after the kick of 13.71 eV. The rise, the kinetic energy and the pull are along the normal, for the centre of mass of the kicked atoms with any ligands that hung on them, less any that have broken away. Their moment is that within the PAW spheres, which hold only part of it.", "columns": ["fs", "rise_Å", "kinetic_energy_eV", "the_cell's_potential_energy_eV", "pull_back_eV_per_Å", "moment_μB"], "rows": [[14.8, 0.5, 11.41, 2.0, 7.38, 0.0], [32.8, 1.03, 7.5, 4.91, 6.86, 0.0], [53.8, 1.51, 4.71, 6.98, 4.43, 0.0], [80.8, 2.01, 3.26, 8.32, 1.54, 0.0], [112.3, 2.52, 2.53, 9.18, 1.57, 0.0], [148.3, 3.02, 1.66, 9.55, 1.85, 0.0], [190.18, 3.51, 1.44, 9.88, 1.21, 0.0], [238.18, 4.01, 0.98, 9.88, 1.14, 0.0], [293.65, 4.51, 0.7, 9.19, 0.07, 0.0], [350.63, 5.0, 0.82, 9.38, -2.02, 0.0], [409.58, 5.51, 0.75, 9.62, -0.53, 0.0]], "hardest_pull_eV_per_Å": 7.76, "at_a_rise_of_Å": 0.69, "as_HfCl(OH)₃_comes_clear": {"angle_from_the_normal_deg": 23, "kinetic_energy_of_its_sideways_motion_eV": 0.2, "kinetic_energy_of_its_rotation_and_vibration_eV": 1.33, "kinetic_energy_of_the_slab_eV": 1.62, "largest_move_of_an_atom_of_the_slab_Å": 3.72}}, "tests_of_the_method": {"The frozen removal energy in r²SCAN on a shifted 2×2 mesh": {"eV": 22.0, "difference_eV": 0.0, "difference_%": 0.0}, "The frozen removal energy in r²SCAN with harder or semicore PAW files at 600 eV": {"eV": 21.75, "difference_eV": -0.25, "difference_%": -1.1}}, "structure": {"about": "In Å, with atoms counted from 0.", "cell": [[11.045, 0.0, 0.0], [-0.301, 10.819, 0.0], [0.0, 0.0, 27.5]], "symbols": ["O", "O", "O", "Hf", "Hf", "O", "O", "O", "Hf", "O", "Hf", "Hf", "O", "O", "O", "O", "O", "Hf", "O", "Hf", "Hf", "O", "O", "O", "O", "O", "O", "Hf", "O", "O", "Hf", "O", "Hf", "Hf", "O", "Hf", "O", "O", "O", "Hf", "O", "H", "H", "O", "H", "H", "O", "H", "H", "O", "Hf", "O", "O", "O", "O", "O", "Hf", "Hf", "O", "O", "Hf", "O", "O", "Hf", "O", "O", "O", "O", "Hf", "O", "Hf", "O", "Hf", "O", "O", "O", "O", "Hf", "O", "Hf", "O", "Hf", "Hf", "O", "O", "O", "O", "Hf", "O", "O", "O", "Hf", "O", "H", "O", "H", "H", "H", "H", "Cl", "O", "Cl", "H"], "positions": [[4.261, 1.958, 4.916], [9.528, 8.735, 4.066], [10.165, 4.413, 4.75], [1.026, 4.792, 4.981], [-0.088, 9.996, 4.558], [4.146, 7.474, 2.655], [6.901, 8.256, 4.61], [1.971, 3.436, 3.627], [3.057, 7.979, 4.209], [5.046, 4.194, 6.951], [2.333, 1.742, 4.914], [5.618, 2.347, 6.356], [9.872, 0.572, 5.287], [7.57, 2.533, 5.751], [1.544, 9.102, 3.87], [0.983, 5.385, 6.872], [2.018, 6.307, 4.3], [8.725, 8.243, 5.782], [9.403, 6.454, 6.39], [8.717, 4.309, 6.109], [5.617, 9.168, 6.042], [10.53, 9.066, 6.431], [4.279, 2.08, 8.061], [5.564, 0.263, 6.567], [1.72, 0.124, 5.932], [3.958, 7.954, 6.117], [6.887, 7.56, 6.973], [8.797, 1.012, 6.78], [7.66, 9.826, 6.836], [9.74, 2.813, 7.216], [-0.152, 6.857, 7.828], [7.726, 4.499, 7.956], [0.732, 10.249, 7.7], [0.517, 3.438, 7.92], [1.548, 3.061, 6.13], [6.206, 5.764, 7.69], [1.466, 8.172, 7.661], [6.846, 1.814, 8.203], [5.192, 9.052, 8.168], [3.387, 7.977, 8.179], [6.962, 5.309, 5.578], [6.879, 6.044, 4.958], [6.892, 8.544, 3.691], [1.034, 0.885, 3.479], [0.503, 1.544, 3.021], [2.618, 3.776, 3.006], [4.565, 9.685, 4.312], [4.377, 10.627, 4.22], [3.936, 6.808, 2.0], [4.164, 6.157, 8.337], [4.064, 3.964, 8.823], [9.37, 8.084, 8.798], [10.012, 0.17, 8.211], [10.325, 5.059, 8.643], [5.821, 4.402, 9.589], [2.766, 10.191, 8.564], [5.254, 0.355, 8.674], [7.325, 8.719, 8.787], [0.999, 1.493, 8.362], [3.86, 2.79, 10.581], [7.441, 3.196, 9.559], [-0.022, 3.122, 10.214], [0.41, 6.876, 9.986], [4.477, 5.074, 12.913], [6.735, 6.865, 9.401], [0.424, 9.848, 9.735], [4.38, 0.217, 10.536], [6.706, 10.448, 9.63], [10.745, 1.038, 9.965], [8.342, 4.677, 10.774], [10.329, 5.11, 10.628], [8.84, 1.769, 10.134], [2.277, 10.142, 10.605], [2.068, 4.054, 9.153], [6.455, 1.97, 10.92], [7.882, 8.535, 10.909], [2.951, 8.141, 10.252], [10.012, 8.534, 10.706], [6.081, 6.123, 12.512], [7.467, 6.499, 11.208], [5.614, 3.303, 13.075], [7.885, 0.42, 11.317], [4.788, 1.666, 11.954], [1.571, 1.183, 11.046], [9.51, 10.459, 11.25], [5.933, 10.953, 12.596], [0.915, 4.957, 11.809], [1.939, 3.249, 11.055], [9.494, 6.756, 11.647], [3.404, 5.272, 11.165], [0.901, 8.58, 11.973], [2.044, 6.702, 11.359], [3.041, 6.772, 13.144], [0.895, 8.898, 12.887], [3.095, 3.091, 12.902], [2.734, 2.913, 13.782], [2.944, 7.063, 14.057], [6.589, 3.268, 13.109], [5.896, -0.665, 13.016], [8.693, 1.875, 13.233], [4.143, 5.178, 14.856], [3.288, -0.187, 13.199], [4.669, 4.723, 15.522]], "held_atoms": [0, 1, 2, 3, 4, 5, 6, 7, 8, 9, 10, 11, 12, 13, 14, 15, 16, 17, 18, 19, 20, 21, 22, 23, 24, 25, 26, 27, 28, 29, 30, 31, 32, 33, 34, 35, 36, 37, 38, 39, 40, 41, 42, 43, 44, 45, 46, 47, 48], "kicked_atoms": [82, 101], "direction_of_the_kick": [0, 0, 1], "moves_of_over_0.2_Å_by_the_end_of_the_trial_at_13.71_eV": {"Hf 60": [-0.01, -0.18, 0.28], "Hf 63": [0.06, 0.7, -0.05], "O 71": [0.1, -0.03, 0.18], "Hf 72": [0.14, 0.21, -0.15], "O 74": [0.33, -0.13, 0.43], "O 78": [0.34, -0.03, 0.05], "Hf 79": [0.23, 0.13, -0.02], "O 80": [-0.2, -1.49, 3.2], "Hf 81": [-0.12, -0.33, -0.04], "Hf 82": [-0.21, 0.83, 5.87], "O 83": [0.04, 0.02, 0.24], "O 85": [-1.67, 1.15, 6.66], "O 88": [0.18, 0.09, 0.02], "O 89": [0.17, 0.4, 0.09], "Hf 91": [0.0, 0.22, -0.03], "O 92": [-0.01, 0.45, 0.14], "O 94": [-0.48, -0.64, 4.7], "H 95": [-0.61, -0.86, 3.08], "H 96": [0.18, 1.03, -0.38], "H 97": [-1.46, -1.52, 2.25], "H 98": [-0.78, 1.54, 6.91], "Cl 99": [-2.45, -2.79, -0.24], "O 100": [0.25, -1.34, -1.83], "Cl 101": [2.56, 4.93, 5.01], "H 102": [-0.36, -1.12, -3.49]}}, "run_times": ["r²SCAN relaxation in VASP (103 atoms): 624 s on 32 vCPUs (AMD EPYC).", "single point in VASP (r²SCAN), 11 runs (95 to 103 atoms): 101 to 1,988 s each on 32 vCPUs (AMD EPYC, Intel Xeon).", "single points of a free atom or molecule in VASP, in several spin states (r²SCAN), 7 runs (2 to 8 atoms): 137 to 633 s each on 16 vCPUs (AMD EPYC, Intel Xeon).", "a leg of a r²SCAN trajectory in VASP, 18 runs (103 atoms): 642 to 4,897 s each on 32 vCPUs (AMD EPYC, Intel Xeon).", "single points in VASP (r²SCAN, r²SCAN+rVV10, PBEsol, RPBE), 2 runs (101 to 103 atoms): 234 to 709 s each on 32 vCPUs (AMD EPYC, Intel Xeon).", "single points of a free atom or molecule in VASP, in several spin states (r²SCAN, r²SCAN+rVV10, PBEsol, RPBE) (2 atoms): 141 s on 16 vCPUs (AMD EPYC).", "r²SCAN single point in VASP, with Bader's charges by critic2 (103 atoms): 106 s on 32 vCPUs (Intel Xeon).", "single points in VASP (r²SCAN, HSE06), 2 runs (101 to 103 atoms): 801 to 2,557 s each on 32 vCPUs (AMD EPYC, Intel Xeon).", "single points of a free atom or molecule in VASP, in several spin states (r²SCAN, HSE06) (2 atoms): 187 s on 16 vCPUs (AMD EPYC)."]}